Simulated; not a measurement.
{"formula": "K2SCl6", "space_group": "Fm-3m", "property": "orbital make-up of the electronic states", "method": {"name": "r²SCAN+rVV10, with Löwdin's projections of the states", "program": "our DFT code", "known_error": "In our tests on 61 crystals, our DFT code and VASP agreed within 0.05 eV on a centre and 1 point on a share nine times in ten, but another choice of orbitals often changes a share by 10 to 60% of itself, and typically moves a centre by 0.1 eV, or by 0.3 for an early metal's d and 0.7 for a metal's p."}, "notes": ["Our DFT code projects the states on free atoms' orbitals, made orthogonal by Löwdin's method, and our own script averages over energy, so counts and shares are approximate.", "A shell's centre is the mean energy of the middle 80% of its filled states, over all its element's atoms, and its marks are the means around their 10% and 90% points. Its count includes its share of the bonds, so a formally empty shell has one too.", "Energies are from the valence-band top, and states are counted down to −17 eV. A shell may have gaps between its marks, so its centre is a mean and needn't be a level. Weight in a distant band can pull a mark far out, and the centre too.", "The shares of the highest filled and the lowest empty state are means over any states that are degenerate with them. Those within 0.3 eV can differ, since a flatter band nearby can outweigh that state.", "The rest of the states lies in shells that aren't named, such as most elements' outer s, or in no orbital, as between the atoms. Most metals' empty p shells aren't projected on, so their neighbours' counts and shares take in part of that weight.", "The remaining notes are on the crystal's structure and ground state.", "The gap of a halide in r²SCAN+rVV10 is typically 25 to 35% too narrow, by our tests."], "structure": {"cell": {"a": 9.617}, "sites": [["K", "8c", 0.25, 0.25, 0.25], ["S", "4a", 0, 0, 0], ["Cl", "24e", 0.2413, 0, 0]], "relaxed_in": "r²SCAN+rVV10", "starting_structure": "a calculated one, made by putting other elements into a structure from the Materials Project or the Crystallography Open Database and relaxing it with the learned potential PET-OMat"}, "values": {"filled_shells": {"K 3p": {"electrons_per_atom": 6.0, "centre_eV": -11.9, "lower_mark_eV": -12.0, "upper_mark_eV": -11.8}, "S 3p": {"electrons_per_atom": 3.2, "centre_eV": null, "lower_mark_eV": null, "upper_mark_eV": -5.0}, "Cl 3p": {"electrons_per_atom": 5.4, "centre_eV": -1.84, "lower_mark_eV": -4.3, "upper_mark_eV": -0.7}}, "shares_within_0.3_eV_of_the_valence_band_top_percent": {"Cl 3p": 83, "the rest": 16}, "shares_within_0.3_eV_of_the_conduction_band_bottom_percent": {"S 3p": 47, "Cl 3p": 44, "the rest": 9}, "shares_of_the_highest_filled_state_percent": {"Cl 3p": 84, "the rest": 16}, "shares_of_the_lowest_empty_state_percent": {"S 3p": 48, "Cl 3p": 42, "the rest": 10}}, "ground_state": {"method": "r²SCAN+rVV10", "program": "our DFT code", "energy_above_hull_meV_per_atom": 0, "magnetic_order": "none"}, "notes_on_the_results": {"notes": ["Part of S 3p lies far down, among the s bands, which pull its lower mark down to −14.6 eV, and can pull its centre too, which comes out at −6.37 eV, so neither is given as a value.", "The highest energy at which K 3p holds most of the states is −11.74 eV, with no empty range between that and the next filled states.", "The remaining notes are on the crystal's structure and ground state.", "The crystal's relaxation began in space group C2/m with 9 atoms in the primitive cell, and ended within 0.03 Å of the higher symmetry of space group Fm-3m."]}, "run_times": {"this_property": ["Our DFT code, r²SCAN+rVV10 single point with density of states (9 atoms, 5×5×5 k-mesh, 10×10×10 k-mesh for the density of states): 16 s on 16 vCPUs (Intel Xeon)."]}}